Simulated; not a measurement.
{"formula": "RbPdCr2O8", "space_group": "P-3", "property": "Bader charges", "method": {"name": "r²SCAN, with Bader's analysis of the density", "program": "our DFT code", "known_error": "In our tests on over 100 crystals, our DFT code's and VASP's mean charges of an element differed by 0.01 e in the median, and by about 0.3 e at most, in perchlorates, where our DFT code's match a calculation with all the electrons."}, "notes": ["A Bader charge is not an oxidation state: in a salt it's usually smaller, and in an alloy it also counts how the atoms share the space.", "Our own script averages the atoms' charges, and gives any maximum of the density on a bond between two like atoms of a non-metal or metalloid to those atoms.", "The remaining notes are on the crystal's structure and ground state.", "r²SCAN can choose the wrong magnetic order, or give one to a crystal that really has none."], "caution": "The crystal's structure or ground state is in some doubt; see the notes after the results.", "structure": {"cell": {"a": 5.108, "c": 8.039}, "sites": [["Rb", "1a", 0, 0, 0], ["Pd", "1b", 0, 0, 0.5], ["Cr", "2d", "1/3", "2/3", 0.2838], ["O", "2d", "1/3", "2/3", 0.0845], ["O", "6g", 0.0448, 0.3385, 0.3465]], "relaxed_in": "r²SCAN", "starting_structure": "a calculated one from the Alexandria database"}, "values": {"mean_charges_e": {"Rb": 0.91, "Pd": 1.51, "Cr": 2.17, "O": -0.85}, "mean_basin_volumes_Å3": {"Rb": 25.4, "Pd": 11.8, "Cr": 7.4, "O": 16.0}}, "ground_state": {"method": "r²SCAN", "program": "our DFT code", "energy_above_hull_meV_per_atom": 20, "magnetic_order": "antiferromagnetic"}, "notes_on_the_results": {"notes": ["The remaining notes are on the crystal's structure and ground state.", "A distortion to a lower symmetry strains the crystal by up to 2.0% and shifts atoms by up to 0.08 Å, which is averaged out in the structure that is given.", "Without a U, the gap in r²SCAN of a compound with moments on an open d shell can be several times too narrow."]}, "run_times": {"this_property": ["Our DFT code, r²SCAN single point with Bader charges (24 atoms, 120 k-points, spin-polarised): 1.9 min on 16 vCPUs (Intel Xeon)."]}}